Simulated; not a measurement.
{"material": "anatase TiO₂ with 4 Ga for Ti and 2 O vacancies in 8 formula units, in the lowest arrangement found, stress-free", "wanted": "its permittivity, soft modes and gap, as a capacitor's dielectric", "series": ["anatase TiO₂ with 4 M for Ti and 2 O vacancies in 8 formula units, in the lowest arrangement found, stress-free: M changes", "anatase TiO₂ with n times 2 Ga for Ti and 1 O vacancy, in the lowest arrangement found, stress-free: the share changes", "anatase TiO₂ with 4 Ga for Ti in 8 formula units, made neutral, in the lowest arrangement found, stress-free: what makes it neutral changes"], "method": "Plane-wave PAW DFT in VASP 6.6.1 (a patched build, r10), at 0 K and without spin, in a neutral periodic cell, Ti₄Ga₄O₁₄. It has a cutoff of 600 eV, mostly the GW potentials, a correction for Pulay stress, and 8 k-points, moved a quarter of a step off Γ. The learned potential PET-MAD relaxed all 194 distinct arrangements of the added and missing atoms. It then searched for distortions from 222 shaken starts, and PBEsol relaxed its lowest 6 minima and went on from the lowest. The arrangements had two searches, of which the second and longer favoured symmetric ones, and replaced the first only if PBEsol put it 3 meV per formula unit lower. As the cell repeats, its added Ga atoms form endless rows of sites under 4 Å apart. Each functional relaxed the atoms and the lattice itself, and went on downhill wherever a vibration at Γ was unstable, alone or with a strain, whose stiffness was taken from the learned potential. So only distortions with this cell's period were tried. Force constants are by central differences: along all 63 directions in PBEsol, and along the soft and polar ones (18 in r²SCAN+rVV10 and 19 in the LDA) in the others, with PBEsol's between the rest. Optical permittivities and Born charges are by perturbation theory, which VASP doesn't have for meta-GGAs. So each permittivity that is labelled r²SCAN+rVV10 has that functional's structure and forces, but PBEsol's optical part and Born charges on that structure. For fields of 1 MV/cm, the atoms are relaxed at fixed strain under the field's forces on their zero-field Born charges, with the symmetry that the field leaves. Gaps are on a finer mesh through Γ. A hybrid's is for the r²SCAN+rVV10 structure, as PBEsol's gap there plus the hybrid's change from it on a coarse mesh. The dielectric-dependent hybrid is PBE0 with its share of exact exchange set to 1 over PBEsol's mean optical permittivity there. In r²SCAN+rVV10 the force on an atom of Ga has a numerical ripple as it crosses the real-space grid. That was measured by sliding the whole crystal rigidly, at one k-point, and taken off the force constants, though some of it remains in the structure and in the values in a field. ", "definitions": "Permittivities are relative and at fixed strain, for one domain with classical ions at 0 K, and have no part from moving walls, hopping defects or carriers. a, b and c are the conventional axes of the ideal anatase structure, as this cell deforms them. Where it shears them, values along a, b and c are along the three perpendicular directions that lie nearest to them. A mean is a third of the trace. A numerical range is for every force constant being 0.1 eV/Å² stiffer or softer, and a permittivity is given as over a value where a direction that carries a dipole is too flat to resolve. The permittivity between two fields is the change in electric displacement over the change in field, each applied to the relaxed cell. An axis's soft mode is the lowest transverse vibration that gives at least a tenth of the ions' permittivity along it, or else the one that gives most. Where several give about a tenth, a slight change in the forces can change which that is. A negative frequency is an imaginary one. A polar distortion is one that allows a polarisation which the ions on their ideal sites wouldn't, and may be only a dopant's off-centring. Shifts are from the nearest ideal sites, less the anions' mean shift. Their polarisation has no part from the electrons, and includes that of the atoms that move around a dopant or vacancy, which isn't ferroelectricity. Space groups hold within 0.012 Å, and coordinations are Hoppe's effective ones. A cell's framework is the bonds of the cations on Ti's sites, up to 1.3 times each one's mean length. The cell counts as its phase while it keeps most of the ideal framework's bonds, gains few others, and keeps roughly its shape, so it may be tilted, distorted, or rebuilt around a dopant.", "known_errors": ["Against measurements, where the first method is judged by marks that were set beforehand. In these checks alone, a cell with any polar distortion counts as having a 1/ε of 0, since none of the measured crystals is ferroelectric.", "1/ε of rutile, anatase, SnO₂ and GeO₂ at room temperature, in r²SCAN+rVV10, PBEsol and the LDA: 7 values are off by a mean 27%, 31% and 21%, or with signs −23%, −31% and −19% (mark 20%). That misses.", "1/ε of rutile, titanates and BaZrO₃ under 50 K, in r²SCAN+rVV10, PBEsol and the LDA: 6 values are off by a mean 32%, 49% and 31%, or with signs −27%, −49% and −2.7% (mark 20%). That misses.", "1/ε between undoped oxides or their axes, in r²SCAN+rVV10, PBEsol and the LDA: 20 changes are off by 23%, 24% and 26% of their mean size (mark 50%); the sign is right in 20, 20 and 20 of 20 (mark 80%). That passes. Scored again afterwards, with each polar cell's own permittivity: 20 changes are off by 24%, 26% and 26% of their mean size; the sign is right in 20, 19 and 20 of 20.", "1/ε with doping or alloying, in rutile, perovskites and MgO, where Al in rutile has only a sign, in r²SCAN+rVV10, PBEsol and the LDA: 7 changes are off by 132%, 122% and 136% of their mean size (mark 50%); the sign is right in 8, 5 and 7 of 10 (mark 80%). That misses. Scored again afterwards, with each polar cell's own permittivity: 7 changes are off by 62%, 72% and 63% of their mean size; the sign is right in 8, 6 and 7 of 10.", "SrTiO₃'s permittivity between ±1 MV/cm at room temperature, from a fit that is probably extrapolated, and which of two directions in rutile a field lowers more, in r²SCAN+rVV10, PBEsol and the LDA: 1 value is off by 39%, 54% and 17%, or with signs 39%, 54% and 17% (mark 30%); the sign is right in 1, 1 and 1 of 1 (mark 100%). That misses.", "Undoped oxides' soft modes at room temperature, in r²SCAN+rVV10, PBEsol and the LDA: 11 values are off by a mean 17%, 27% and 15%, or with signs −14%, −27% and −9% (mark 15%). That misses.", "Undoped oxides' lattice constants at room temperature, in r²SCAN+rVV10, PBEsol and the LDA: 12 values are off by a mean 0.2%, 0.3% and 1.2%, or with signs −0.2%, −0.3% and −1.2% (mark 0.5%). That passes.", "Undoped oxides' optical permittivity, which for the first method is PBEsol's on its structure, in r²SCAN+rVV10, PBEsol and the LDA: 7 values are off by a mean 15%, 16% and 15%, or with signs 15%, 16% and 15% (mark 10%). That misses.", "Undoped oxides' gaps, mostly optical ones, in HSE06, the dielectric-dependent hybrid, r²SCAN+rVV10, PBEsol and the LDA: 18 values are off by a mean 8%, 6%, 29%, 42% and 40%, or with signs −2.6%, 3.0%, −29%, −42% and −40% (mark 10%); 11 changes are off by 38%, 20%, 38%, 48% and 43% of their mean size (mark 50%); the sign is right in 10, 11, 10, 9 and 10 of 11 (mark 80%). That passes.", "A ferroelectric cell's permittivity is that of one frozen domain. So a dopant or strain that makes it more polar can lower it here, and yet raise it at room temperature, by bringing the Curie point nearer. No such permittivity has a check against measurements.", "A finer k-mesh moved a soft mode's force constant by up to 0.1 eV/Å² in rutile, anatase and SrTiO₃, which is about 3% of a permittivity of 100, and 30% of one of 1,000. Equivalent axes can differ by as much. Four cases were repeated whole on finer meshes, which moved their gaps by under 1%.", "In the first 63 repeats in Quantum ESPRESSO, with other potentials, PBEsol's 1/ε differed by a median 3%. Soft crystals differed more: KTaO₃'s permittivity was about 330 here and 2,500 there, and BaO's 109 and 75.", "A doped cell is one arrangement, and not an average over them. So the arrangement, and the cell's shape, can decide the sign of a change, and of a trend with the share.", "The learned potential slightly favours polar forms. Of the first 135 cells that were searched again from another seed, two ended lower, by 1 and 4 meV per formula unit. "], "doubts": ["Some of these results are doubtful; see the notes after them."], "static_permittivity_along_a_b_c": {"r²SCAN+rVV10": [23.0, 13.1, 19.1], "PBEsol": [13.6, 20.1], "LDA": [21.8, 13.0, 18.9]}, "mean_static_permittivity": {"r²SCAN+rVV10": 18.4, "PBEsol": 19.0, "LDA": 17.9}, "principal_static_permittivities": {"r²SCAN+rVV10": [13.1, 18.7], "PBEsol": [13.6, 19.6], "LDA": [13.0, 18.5, 22.2]}, "optical_permittivity_along_a_b_c": {"PBEsol on the r²SCAN+rVV10 structure": [4.9, 4.72, 5.2], "PBEsol": [4.9, 4.72, 5.21], "LDA": [4.89, 4.7, 5.24]}, "along a (the most polarisable axis in PBEsol)": {"static_permittivity's_numerical_range": {"r²SCAN+rVV10": [22.6], "PBEsol": [23.0, 23.9], "LDA": [21.4, 22.2]}, "permittivity_between_fields_of_±1_MV_per_cm": {"r²SCAN+rVV10": 22.8, "PBEsol": 23.3, "LDA": 21.8}, "energy_stored_in_each_field_J_per_cm3": {"r²SCAN+rVV10": [0.97, 0.96], "PBEsol": [0.99, 0.98], "LDA": [0.93, 0.92]}}, "soft_mode_along_a_b_c_per_cm": {"r²SCAN+rVV10": [236, 263, 246], "PBEsol": [190, 241, 364], "LDA": [295, 261, 235]}, "its_share_of_the_ions'_permittivity": {"r²SCAN+rVV10": [0.11, 0.16, 0.13], "PBEsol": [0.12, 0.11, 0.13], "LDA": [0.1, 0.18, 0.14]}, "the_cell's_lowest_and_highest_optical_vibration_per_cm": {"PBEsol": [78, 999]}, "gap_eV": {"r²SCAN+rVV10": 3.32, "PBEsol": 2.89, "LDA": 2.9, "HSE06": 4.59, "dielectric-dependent hybrid": 4.87}, "dielectric-dependent_hybrid's_share_of_exact_exchange": 0.202, "space_group": {"r²SCAN+rVV10": "P1, whose arrangement is itself polar", "PBEsol": "P1, whose arrangement is itself polar", "LDA": "P1, whose arrangement is itself polar"}, "a_b_c_A": {"r²SCAN+rVV10": [3.749, 3.371, 10.041], "PBEsol": [3.756, 3.383, 10.047], "LDA": [3.716, 3.354, 9.962]}, "angles_deg": {"r²SCAN+rVV10": [90.5, 88.4, 90.3], "PBEsol": [90.5, 88.4, 90.3], "LDA": [90.5, 88.6, 90.3]}, "volume_per_formula_unit_A3": {"r²SCAN+rVV10": 31.72, "PBEsol": 31.9, "LDA": 31.03}, "what_explains_them_in_r²SCAN+rVV10": {"by_element": {"Ti": {"mean_bond_A": 1.922, "shortest_bond_A": 1.708, "coordination": 5.1, "largest_shift_A": 1.18, "mean_PBEsol_born_charge_along_a_b_c_e": [5.1, 4.53, 5.62]}, "Ga": {"mean_bond_A": 1.883, "shortest_bond_A": 1.796, "coordination": 4.5, "largest_shift_A": 1.45, "mean_PBEsol_born_charge_along_a_b_c_e": [3.31, 3.44, 3.31]}, "O": {"largest_shift_A": 1.38, "mean_PBEsol_born_charge_along_a_b_c_e": [-2.4, -2.28, -2.55]}}, "framework's_bonds": {"ideal": 42, "lost": 4, "new": 5}, "cations_on_the_sites_beside_each_anion_vacancy": ["Ga Ti Ti", "Ga Ga Ti"], "valence_edge": {"over_the_mean_potential_at_the_oxygen_cores_eV": 122.2, "elements'_shares": {"O": 0.94}}, "conduction_edge": {"over_the_mean_potential_at_the_oxygen_cores_eV": 125.52}}, "changes": {"from": "anatase TiO₂, stress-free", "1000 over the mean static permittivity": {"r²SCAN+rVV10": 33.3, "PBEsol": 33.2, "LDA": 33.5, "methods_agree_on_the_sign": "yes"}, "the permittivity between fields of ±1 MV/cm along the most polarisable axis": {"r²SCAN+rVV10": -34.5, "PBEsol": -39.3, "LDA": -31.3, "methods_agree_on_the_sign": "yes"}, "the gap, in eV": {"r²SCAN+rVV10": 0.77, "PBEsol": 0.75, "LDA": 0.79, "HSE06": 0.9, "dielectric-dependent hybrid": 1.37, "methods_agree_on_the_sign": "yes"}}, "r²SCAN+rVV10_structure": {"cell_A": [[3.738, 3.361, 0.038], [3.759, -3.382, 0.068], [-0.133, 0.038, -10.04]], "fractional_positions": {"Ti": "0.1334 0.6198 0.4859; 0.0896 0.1116 0.2868; 0.8516 0.3664 0.7813; 0.3599 0.3759 0.9793", "Ga": "0.5595 0.0397 0.5001; 0.9643 0.9371 0.0015; 0.4556 0.9165 0.7716; 0.6555 0.6743 0.2532", "O": "0.8967 0.4351 0.3366; 0.9685 0.5155 0.6340; 0.1518 0.1102 0.8451; 0.3629 0.8306 0.3446; 0.2022 0.1484 0.1073; 0.3447 0.3113 0.4213; 0.6711 0.1280 0.6734; 0.8463 0.9197 0.1791; 0.3598 0.8059 0.5940; 0.0383 0.5922 0.9311; 0.5394 0.5771 0.8331; 0.5005 0.5479 0.1059; 0.8919 0.9263 0.4288; 0.6565 0.1107 0.9222"}}, "notes_on_the_results": {"doubts": ["From some starts the learned potential relaxed the anatase cell into another structure, which it put about 64 meV per formula unit lower, so that cell is probably only metastable.", "The anatase cell is partly rebuilt, since its framework has 5 bonds that the ideal phase lacks."]}, "run_times": ["a search with the learned potential PET-MAD (22 atoms): 344 s on 16 vCPUs (Intel Xeon).", "a search with the learned potential PET-MAD (22 atoms): 468 s on 32 vCPUs (AMD EPYC).", "PBEsol relaxation in VASP, 7 runs (22 atoms): 63 to 180 s each on 16 vCPUs (AMD EPYC).", "PBEsol forces on displaced atoms in VASP, 5 runs (22 atoms): 935 to 1,240 s each on 16 vCPUs (AMD EPYC).", "r²SCAN+rVV10 relaxation in VASP (22 atoms): 860 s on 16 vCPUs (Intel Xeon).", "PBEsol permittivity and Born charges by perturbation theory in VASP, 2 runs (22 atoms): 382 to 550 s each on 16 vCPUs (AMD EPYC).", "r²SCAN+rVV10 forces on displaced atoms in VASP, 4 runs (22 atoms): 1,072 to 1,996 s each on 16 vCPUs (AMD EPYC).", "r²SCAN+rVV10 forces on a crystal that slides across the grid in VASP, 5 runs (22 atoms): 745 to 1,354 s each on 16 vCPUs (AMD EPYC, Intel Xeon).", "r²SCAN+rVV10 relaxation under constant forces in VASP, 2 runs (22 atoms): 659 to 945 s each on 16 vCPUs (AMD EPYC).", "r²SCAN+rVV10 levels on a fine mesh in VASP (22 atoms): 499 s on 16 vCPUs (AMD EPYC).", "PBEsol relaxation under constant forces in VASP, 2 runs (22 atoms): 132 to 140 s each on 16 vCPUs (AMD EPYC).", "PBEsol levels on a fine mesh in VASP, 2 runs (22 atoms): 133 to 294 s each on 16 vCPUs (AMD EPYC, Intel Xeon).", "LDA relaxation in VASP (22 atoms): 124 s on 16 vCPUs (Intel Xeon).", "LDA forces on displaced atoms in VASP, 3 runs (22 atoms): 97 to 919 s each on 16 vCPUs (AMD EPYC, Intel Xeon).", "LDA permittivity and Born charges by perturbation theory in VASP (22 atoms): 330 s on 16 vCPUs (AMD EPYC).", "LDA relaxation under constant forces in VASP, 2 runs (22 atoms): 135 to 170 s each on 16 vCPUs (AMD EPYC).", "LDA levels on a fine mesh in VASP (22 atoms): 134 s on 16 vCPUs (Intel Xeon).", "HSE06 single point in VASP (22 atoms): 492 s on 32 vCPUs (Intel Xeon).", "dielectric-dependent hybrid single point in VASP (22 atoms): 438 s on 32 vCPUs (Intel Xeon).", "a relaxation with the learned potential PET-MAD (22 atoms): 35 s on 8 vCPUs (Intel Xeon)."]}